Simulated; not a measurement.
{"series": "Responses to fields and strains: ZnO with n Na on cation sites and n In on cation sites, in a cell of 48 formula units, stress-free", "what_changes": "the number n", "about": "These values are gathered from the members' own records, and the series may have further members that aren't given here. A pair of members is compared in the methods that have both. The methods disagree on it if two put it in opposite orders, each by more than any stated margin, and it's otherwise too close to tell if one is within that margin. Signs are counted likewise. A percentage is null where the mean size is within the margin. Agreement between methods doesn't show that they're right.", "quantities": [{"quantity": "the wurtzite phase's static permittivity along c", "methods_and_checks": ["DFT, for one domain at 0 K, from structures that the learned potential PET-MAD proposed. Each functional has its own relaxations. Against measurements, the static permittivity of stress-free cells in r²SCAN+rVV10 had errors of +12 to +18% (2 values) in ZnO and its alloys."], "members": [{"member": "n = 0 (Zn48O48)", "r²SCAN+rVV10": 9.52, "r²SCAN": 9.65, "PBEsol": 10.86, "LDA": 10.11, "HSE06": 9.04}, {"member": "n = 2 (Zn44Na2In2O48)", "r²SCAN+rVV10": 9.8, "r²SCAN": 9.91, "PBEsol": 11.15, "LDA": 10.42, "HSE06": 9.27}, {"member": "n = 4 (Zn40Na4In4O48)", "note": "Its own record lists a doubt. In PBEsol and LDA the wurtzite phase's gap is under 0.6 eV, where a functional's error in the gap can weigh heavily on the responses.", "r²SCAN+rVV10": 10.16, "r²SCAN": 10.26, "PBEsol": 11.65, "LDA": 10.94, "HSE06": 9.6}, {"member": "n = 8 (Zn32Na8In8O48)", "note": "Its own record lists a doubt. In r²SCAN+rVV10 and r²SCAN the wurtzite phase's gap is under 0.6 eV, where a functional's error in the gap can weigh heavily on the responses.", "r²SCAN+rVV10": 11.1, "r²SCAN": 10.92, "HSE06": 9.78}, {"member": "n = 12 (Zn24Na12In12O48)", "r²SCAN+rVV10": 14.47, "r²SCAN": 12.84, "HSE06": 11.11}], "agreement": {"margin": 0.05, "all methods": {"on_each_member's_sign": {"agree": 5, "disagree": 0}, "on_each_pair's_order": {"agree": 10, "disagree": 0}}, "r²SCAN against r²SCAN+rVV10": {"on_each_member's_sign": {"agree": 5, "disagree": 0}, "on_each_pair's_order": {"agree": 10, "disagree": 0}, "mean_difference": -0.294, "mean_absolute_difference_as_percent_of_the_mean_size": 3.9, "mean_absolute_difference_in_changes_between_members_as_percent_of_their_mean_size": 34.0}, "HSE06 against r²SCAN+rVV10": {"on_each_member's_sign": {"agree": 5, "disagree": 0}, "on_each_pair's_order": {"agree": 10, "disagree": 0}, "mean_difference": -1.25, "mean_absolute_difference_as_percent_of_the_mean_size": 11.4, "mean_absolute_difference_in_changes_between_members_as_percent_of_their_mean_size": 58.5}, "PBEsol against r²SCAN+rVV10": {"on_each_member's_sign": {"agree": 3, "disagree": 0}, "on_each_pair's_order": {"agree": 3, "disagree": 0}, "mean_difference": 1.39, "mean_absolute_difference_as_percent_of_the_mean_size": 14.2, "mean_absolute_difference_in_changes_between_members_as_percent_of_their_mean_size": 23.4}, "LDA against r²SCAN+rVV10": {"on_each_member's_sign": {"agree": 3, "disagree": 0}, "on_each_pair's_order": {"agree": 3, "disagree": 0}, "mean_difference": 0.663, "mean_absolute_difference_as_percent_of_the_mean_size": 6.8, "mean_absolute_difference_in_changes_between_members_as_percent_of_their_mean_size": 29.7}}}, {"quantity": "the wurtzite phase's e33, in C/m²", "methods_and_checks": ["DFT, for one domain at 0 K, from structures that the learned potential PET-MAD proposed. Each functional has its own relaxations. Against measurements, the constants e of stress-free cells in r²SCAN+rVV10 had errors of +9 to +43% (3 values) in ZnO and its alloys."], "members": [{"member": "n = 0 (Zn48O48)", "r²SCAN+rVV10": 1.33, "r²SCAN": 1.26, "PBEsol": 1.25, "LDA": 1.32, "HSE06": 1.16}, {"member": "n = 2 (Zn44Na2In2O48)", "r²SCAN+rVV10": 1.42, "r²SCAN": 1.35, "PBEsol": 1.32, "LDA": 1.4, "HSE06": 1.23}, {"member": "n = 4 (Zn40Na4In4O48)", "note": "Its own record lists a doubt. In PBEsol and LDA the wurtzite phase's gap is under 0.6 eV, where a functional's error in the gap can weigh heavily on the responses.", "r²SCAN+rVV10": 1.44, "r²SCAN": 1.36, "PBEsol": 1.31, "LDA": 1.4, "HSE06": 1.22}, {"member": "n = 8 (Zn32Na8In8O48)", "note": "Its own record lists a doubt. In r²SCAN+rVV10 and r²SCAN the wurtzite phase's gap is under 0.6 eV, where a functional's error in the gap can weigh heavily on the responses.", "r²SCAN+rVV10": 1.73, "r²SCAN": 1.54, "HSE06": 1.3}, {"member": "n = 12 (Zn24Na12In12O48)", "r²SCAN+rVV10": 2.47, "r²SCAN": 2.48, "HSE06": 1.77}], "agreement": {"margin": 0.015, "all methods": {"on_each_member's_sign": {"agree": 5, "disagree": 0}, "on_each_pair's_order": {"agree": 9, "disagree": 0, "too_close_to_tell": 1}}, "r²SCAN against r²SCAN+rVV10": {"on_each_member's_sign": {"agree": 5, "disagree": 0}, "on_each_pair's_order": {"agree": 9, "disagree": 0, "too_close_to_tell": 1}, "mean_difference": -0.08, "mean_absolute_difference_as_percent_of_the_mean_size": 5.0, "mean_absolute_difference_in_changes_between_members_as_percent_of_their_mean_size": 15.8}, "HSE06 against r²SCAN+rVV10": {"on_each_member's_sign": {"agree": 5, "disagree": 0}, "on_each_pair's_order": {"agree": 9, "disagree": 0, "too_close_to_tell": 1}, "mean_difference": -0.342, "mean_absolute_difference_as_percent_of_the_mean_size": 20.4, "mean_absolute_difference_in_changes_between_members_as_percent_of_their_mean_size": 50.2}, "PBEsol against r²SCAN+rVV10": {"on_each_member's_sign": {"agree": 3, "disagree": 0}, "on_each_pair's_order": {"agree": 2, "disagree": 0, "too_close_to_tell": 1}, "mean_difference": -0.103, "mean_absolute_difference_as_percent_of_the_mean_size": 7.4, "mean_absolute_difference_in_changes_between_members_as_percent_of_their_mean_size": 45.5}, "LDA against r²SCAN+rVV10": {"on_each_member's_sign": {"agree": 3, "disagree": 0}, "on_each_pair's_order": {"agree": 2, "disagree": 0, "too_close_to_tell": 1}, "mean_difference": -0.0233, "mean_absolute_difference_as_percent_of_the_mean_size": 1.7, "mean_absolute_difference_in_changes_between_members_as_percent_of_their_mean_size": 27.3}}}, {"quantity": "the wurtzite phase's d33 with its plane clamped, in pm/V", "methods_and_checks": ["DFT, for one domain at 0 K, from structures that the learned potential PET-MAD proposed. Each functional has its own relaxations. Against measurements, the constants d of stress-free cells in r²SCAN+rVV10 had errors of +71 to +122% (2 values) in ZnO and its alloys."], "members": [{"member": "n = 0 (Zn48O48)", "r²SCAN+rVV10": 5.95, "r²SCAN": 5.71, "PBEsol": 5.75, "LDA": 5.51, "HSE06": 5.3}, {"member": "n = 2 (Zn44Na2In2O48)", "r²SCAN+rVV10": 7.16, "r²SCAN": 6.83, "PBEsol": 6.8, "LDA": 6.55, "HSE06": 6.24}, {"member": "n = 4 (Zn40Na4In4O48)", "note": "Its own record lists a doubt. In PBEsol and LDA the wurtzite phase's gap is under 0.6 eV, where a functional's error in the gap can weigh heavily on the responses.", "r²SCAN+rVV10": 8.25, "r²SCAN": 7.82, "PBEsol": 7.6, "LDA": 7.4, "HSE06": 7.02}, {"member": "n = 8 (Zn32Na8In8O48)", "note": "Its own record lists a doubt. In r²SCAN+rVV10 and r²SCAN the wurtzite phase's gap is under 0.6 eV, where a functional's error in the gap can weigh heavily on the responses.", "r²SCAN+rVV10": 14.7, "r²SCAN": 12.02, "HSE06": 9.53}, {"member": "n = 12 (Zn24Na12In12O48)", "note": "Its own record lists a doubt. The wurtzite phase's softest strain has a modulus of 14 GPa in r²SCAN+rVV10, 3 GPa in r²SCAN and 25 GPa in HSE06, so the constants d that involve it are uncertain.", "r²SCAN+rVV10": 28.22, "r²SCAN": 40.49, "HSE06": 18.31}], "agreement": {"margin": 0.05, "all methods": {"on_each_member's_sign": {"agree": 5, "disagree": 0}, "on_each_pair's_order": {"agree": 10, "disagree": 0}}, "r²SCAN against r²SCAN+rVV10": {"on_each_member's_sign": {"agree": 5, "disagree": 0}, "on_each_pair's_order": {"agree": 10, "disagree": 0}, "mean_difference": 1.72, "mean_absolute_difference_as_percent_of_the_mean_size": 24.8, "mean_absolute_difference_in_changes_between_members_as_percent_of_their_mean_size": 57.8}, "HSE06 against r²SCAN+rVV10": {"on_each_member's_sign": {"agree": 5, "disagree": 0}, "on_each_pair's_order": {"agree": 10, "disagree": 0}, "mean_difference": -3.58, "mean_absolute_difference_as_percent_of_the_mean_size": 27.8, "mean_absolute_difference_in_changes_between_members_as_percent_of_their_mean_size": 43.7}, "PBEsol against r²SCAN+rVV10": {"on_each_member's_sign": {"agree": 3, "disagree": 0}, "on_each_pair's_order": {"agree": 3, "disagree": 0}, "mean_difference": -0.403, "mean_absolute_difference_as_percent_of_the_mean_size": 5.7, "mean_absolute_difference_in_changes_between_members_as_percent_of_their_mean_size": 19.6}, "LDA against r²SCAN+rVV10": {"on_each_member's_sign": {"agree": 3, "disagree": 0}, "on_each_pair's_order": {"agree": 3, "disagree": 0}, "mean_difference": -0.633, "mean_absolute_difference_as_percent_of_the_mean_size": 8.9, "mean_absolute_difference_in_changes_between_members_as_percent_of_their_mean_size": 17.8}}}, {"quantity": "the wurtzite phase's thickness coupling kt², in %", "methods_and_checks": ["DFT, for one domain at 0 K, from structures that the learned potential PET-MAD proposed. Each functional has its own relaxations. This quantity wasn't checked against measurements in ZnO."], "members": [{"member": "n = 0 (Zn48O48)", "r²SCAN+rVV10": 8.6, "r²SCAN": 7.8, "PBEsol": 6.9, "LDA": 7.5, "HSE06": 7.1}, {"member": "n = 2 (Zn44Na2In2O48)", "r²SCAN+rVV10": 10.5, "r²SCAN": 9.5, "PBEsol": 8.3, "LDA": 9.0, "HSE06": 8.6}, {"member": "n = 4 (Zn40Na4In4O48)", "note": "Its own record lists a doubt. In PBEsol and LDA the wurtzite phase's gap is under 0.6 eV, where a functional's error in the gap can weigh heavily on the responses.", "r²SCAN+rVV10": 11.6, "r²SCAN": 10.5, "PBEsol": 8.8, "LDA": 9.6, "HSE06": 9.1}, {"member": "n = 8 (Zn32Na8In8O48)", "note": "Its own record lists a doubt. In r²SCAN+rVV10 and r²SCAN the wurtzite phase's gap is under 0.6 eV, where a functional's error in the gap can weigh heavily on the responses.", "r²SCAN+rVV10": 20.5, "r²SCAN": 16.1, "HSE06": 12.5}, {"member": "n = 12 (Zn24Na12In12O48)", "r²SCAN+rVV10": 35.3, "r²SCAN": 46.9, "HSE06": 24.8}], "agreement": {"margin": 0.15, "all methods": {"on_each_member's_sign": {"agree": 5, "disagree": 0}, "on_each_pair's_order": {"agree": 10, "disagree": 0}}, "r²SCAN against r²SCAN+rVV10": {"on_each_member's_sign": {"agree": 5, "disagree": 0}, "on_each_pair's_order": {"agree": 10, "disagree": 0}, "mean_difference": 0.86, "mean_absolute_difference_as_percent_of_the_mean_size": 21.8, "mean_absolute_difference_in_changes_between_members_as_percent_of_their_mean_size": 50.9}, "HSE06 against r²SCAN+rVV10": {"on_each_member's_sign": {"agree": 5, "disagree": 0}, "on_each_pair's_order": {"agree": 10, "disagree": 0}, "mean_difference": -4.88, "mean_absolute_difference_as_percent_of_the_mean_size": 28.2, "mean_absolute_difference_in_changes_between_members_as_percent_of_their_mean_size": 38.0}, "PBEsol against r²SCAN+rVV10": {"on_each_member's_sign": {"agree": 3, "disagree": 0}, "on_each_pair's_order": {"agree": 3, "disagree": 0}, "mean_difference": -2.23, "mean_absolute_difference_as_percent_of_the_mean_size": 21.8, "mean_absolute_difference_in_changes_between_members_as_percent_of_their_mean_size": 36.7}, "LDA against r²SCAN+rVV10": {"on_each_member's_sign": {"agree": 3, "disagree": 0}, "on_each_pair's_order": {"agree": 3, "disagree": 0}, "mean_difference": -1.53, "mean_absolute_difference_as_percent_of_the_mean_size": 15.0, "mean_absolute_difference_in_changes_between_members_as_percent_of_their_mean_size": 30.0}}}, {"quantity": "the wurtzite phase's C33, in GPa", "methods_and_checks": ["DFT, for one domain at 0 K, from structures that the learned potential PET-MAD proposed. Each functional has its own relaxations. Against measurements, the stiffness of stress-free cells in r²SCAN+rVV10 had errors of −19 to +14% (5 values) in ZnO and its alloys."], "members": [{"member": "n = 0 (Zn48O48)", "r²SCAN+rVV10": 223.0, "r²SCAN": 221.0, "PBEsol": 217.0, "LDA": 239.0, "HSE06": 219.0}, {"member": "n = 2 (Zn44Na2In2O48)", "r²SCAN+rVV10": 199.0, "r²SCAN": 198.0, "PBEsol": 194.0, "LDA": 214.0, "HSE06": 198.0}, {"member": "n = 4 (Zn40Na4In4O48)", "note": "Its own record lists a doubt. In PBEsol and LDA the wurtzite phase's gap is under 0.6 eV, where a functional's error in the gap can weigh heavily on the responses.", "r²SCAN+rVV10": 174.0, "r²SCAN": 174.0, "PBEsol": 172.0, "LDA": 189.0, "HSE06": 174.0}, {"member": "n = 8 (Zn32Na8In8O48)", "note": "Its own record lists a doubt. In r²SCAN+rVV10 and r²SCAN the wurtzite phase's gap is under 0.6 eV, where a functional's error in the gap can weigh heavily on the responses.", "r²SCAN+rVV10": 117.0, "r²SCAN": 128.0, "HSE06": 136.0}, {"member": "n = 12 (Zn24Na12In12O48)", "r²SCAN+rVV10": 88.0, "r²SCAN": 61.0, "HSE06": 97.0}], "agreement": {"margin": 1.5, "all methods": {"on_each_member's_sign": {"agree": 5, "disagree": 0}, "on_each_pair's_order": {"agree": 10, "disagree": 0}}, "r²SCAN against r²SCAN+rVV10": {"on_each_member's_sign": {"agree": 5, "disagree": 0}, "on_each_pair's_order": {"agree": 10, "disagree": 0}, "mean_difference": -3.8, "mean_absolute_difference_as_percent_of_the_mean_size": 5.1, "mean_absolute_difference_in_changes_between_members_as_percent_of_their_mean_size": 22.2}, "HSE06 against r²SCAN+rVV10": {"on_each_member's_sign": {"agree": 5, "disagree": 0}, "on_each_pair's_order": {"agree": 10, "disagree": 0}, "mean_difference": 4.6, "mean_absolute_difference_as_percent_of_the_mean_size": 4.1, "mean_absolute_difference_in_changes_between_members_as_percent_of_their_mean_size": 15.9}, "PBEsol against r²SCAN+rVV10": {"on_each_member's_sign": {"agree": 3, "disagree": 0}, "on_each_pair's_order": {"agree": 3, "disagree": 0}, "mean_difference": -4.33, "mean_absolute_difference_as_percent_of_the_mean_size": 2.2, "mean_absolute_difference_in_changes_between_members_as_percent_of_their_mean_size": 8.2}, "LDA against r²SCAN+rVV10": {"on_each_member's_sign": {"agree": 3, "disagree": 0}, "on_each_pair's_order": {"agree": 3, "disagree": 0}, "mean_difference": 15.3, "mean_absolute_difference_as_percent_of_the_mean_size": 7.7, "mean_absolute_difference_in_changes_between_members_as_percent_of_their_mean_size": 2.0}}}]}